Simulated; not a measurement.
{"step": "tmeda* → CH3N(CH2)CH2CH2N(CH3)CH3* + H*", "abbreviations": {"tmeda": "tetramethylethylenediamine, C6H16N2"}, "face": "CoSi₂(111)", "about": "Part of a network of reactions for the thermal atomic layer deposition of CoSi2 on itself. The slab was cut from the crystal at rev-vdW-DF2's lattice (a = 5.349 Å), and is 10.7 Å thick, with its lowest 50% of atoms held and Si outermost. In rev-vdW-DF2 it had the lowest surface energy of 18 endings of 9 low-index faces that aren't polar, each in its smallest cell, at chemical potentials midway between those of the film's equilibria with its two neighbouring solids. In rev-vdW-DF2's tests of this slab with Cl, CO and an adatom, a finer k-mesh than the energies' moved an energy of adsorption by up to 0.02 eV (1.6%), a wider cell (where the site was the same) by 0.01 eV (1.2%), and more held layers by 0.09 eV (7.5%), where the percentages are of those energies' mean size.", "method": "Plane-wave PAW DFT in our DFT code. rev-vdW-DF2 made the structures and vibrations, from starts that learned potentials proposed, and r²SCAN+rVV10, optB88-vdW and RPBE are single points on those structures. optB88-vdW is close kin to rev-vdW-DF2, so their agreement shows little, and RPBE has no dispersion, so it binds large fragments too weakly. A star marks what is adsorbed. Each fragment is alone in its cell on a clean face, where a film that grows is crowded and rough. Energies are electronic, with no zero-point energy unless they say so. The slab is Co36Si72, with its lowest 54 atoms held, in a cell of 1.12 nm² by 27.5 Å, with a dipole correction. Its k-mesh is 2×2 shifted for structures and 3×3 shifted for energies, which are extrapolated from a Gaussian smearing of 0.2 eV. Each energy had a search for lower electronic states. rev-vdW-DF2's also tested for a magnet, and the other methods have spin only where it found one. Wavenumbers are with the slab held still, so by the reduced mass the stretch of a bond to one of its atoms is too low, by up to about half where that atom is much the lighter. Reactants and products are each at their lowest found, and apart, from runs that aren't among those timed here. Free molecules and solids were relaxed in rev-vdW-DF2 too, in cells and meshes of their own, and each method has one cutoff for them and the slab. Atoms count as bonded within 1.22 times the sum of their covalent radii plus 0.1 Å, and hollows of different stacking aren't told apart.", "search": "The learned potential PET-MAD began 18 scans and 40 guesses with the bonds half made, and refined the lowest, which it also tried at 24 other places. Another learned potential climbed from 32 copies of the lowest tops. DFT tried 2 of the lowest paths, and a lower one may exist. Moves between sites and conformers are taken to be faster than the step. One calculator jumped between all these structures, which is the likely cause of any warning on its trajectory's energy.", "known_errors": ["Against 15 barriers of small molecules on Ru, Rh, Ir and NiAl, derived from measurements (three are those of functionals that match molecular beams, one of them RPBE), the mean absolute error was 0.41 eV (46% of the mean size) in rev-vdW-DF2, 0.50 (55%) in r²SCAN+rVV10, 0.35 (39%) in optB88-vdW and 0.16 (18%) in RPBE. On average rev-vdW-DF2 put the 7 from the gas 0.56 eV (77%) too low, the 5 splittings on the surface 0.29 eV (31%) too low and the 3 recombinations 0.28 eV (22%) too high. In rev-vdW-DF2, 29 differences between them of over 0.2 eV (0.87 on average) were 58% off, and 86% had the right sign. So rev-vdW-DF2 missed our pass mark (0.2 eV and 25%, with differences under 50% off and 85% right in sign). RPBE met it. Trends between faces are barely tested. No measured case had a halogen, a precursor or a large ligand, or was on Mo or a silicide.", "A random 162 steps were searched again on PET-MAD alone, about three times as hard and from another seed. In rev-vdW-DF2 its top was over 0.1 eV lower (about 14% of a typical barrier) in 24, and that much higher in 11. Only 10 of the lower ones were converged saddles that lead to the products, and those were at most 0.5 eV lower.", "As a test of the program alone, VASP made r²SCAN+rVV10 single points on the same structures for 1099 steps of smaller fragments without spin. Its barriers differed from our DFT code's by a mean 0.004 eV (0.6% of their mean size), and by at most 0.03."], "outcome": "The top is a saddle that was converged on DFT's forces, with a negative curvature along its mode. DFT relaxations from its two sides gave the structures before and after it. Those could stop at 0.05 eV/Å, so either may be a shelf and no true minimum.", "top_above_the_reactants_eV": {"rev-vdW-DF2": 1.17, "r²SCAN+rVV10": 1.03, "optB88-vdW": 1.32, "RPBE": 1.37, "range": "0.34 eV, 28% of their mean size (0.29 eV without RPBE)"}, "top_above_the_free_molecule_eV": {"rev-vdW-DF2": -0.48, "r²SCAN+rVV10": -0.84, "optB88-vdW": -0.38, "RPBE": 1.42, "range": "2.26 eV, 290% of their mean size (0.46 eV without RPBE)", "signs": "differ, but only by RPBE's"}, "reaction_energy_eV": {"rev-vdW-DF2": 0.26, "r²SCAN+rVV10": 0.09, "optB88-vdW": 0.38, "RPBE": 0.4, "range": "0.31 eV, 110% of their mean size (0.29 eV without RPBE)", "signs": "agree"}, "rates": {"about": "By transition-state theory, at kT/h over the highest in free energy of the top and the two sides, with no tunnelling, diffusion or count of equivalent paths. Where two fragments meet, a constant is per site, and is to be multiplied by both coverages. The adsorbate's atoms vibrate harmonically on a rigid slab, with imaginary modes and those under 50 cm⁻¹ raised to that, which understates the entropy of what is loosely bound.", "°C": [200, 300, 400], "forward": {"rev-vdW-DF2_zero_point_change_to_the_top_eV": -0.16, "rev-vdW-DF2_prefactor_over_the_top_at_300_°C_per_s": "1.7e+12", "log10_rate_constant_per_s": {"rev-vdW-DF2": [1.5, 3.4, 4.7], "r²SCAN+rVV10": [2.9, 4.6, 5.7], "optB88-vdW": [-0.1, 2.1, 3.6], "RPBE": [-0.7, 1.6, 3.2], "range": [3.6, 3.0, 2.5], "range_without_RPBE": [3.0, 2.5, 2.1]}}, "backward": {"rev-vdW-DF2_zero_point_change_to_the_top_eV": -0.02, "rev-vdW-DF2_prefactor_over_the_top_at_300_°C_per_s": "7.7e+12", "log10_rate_constant_per_s": {"rev-vdW-DF2": [3.4, 5.1, 6.3], "r²SCAN+rVV10": [3.0, 4.8, 6.0], "optB88-vdW": [3.2, 4.9, 6.1], "RPBE": [2.8, 4.6, 5.9], "range": [0.6, 0.5, 0.4], "range_without_RPBE": [0.4, 0.3, 0.3]}}, "from_the_gas": {"about": "Of an ideal gas that is trapped at every collision, and then either leaves or takes this step, on 15 sites a nm².", "collisions_per_site_and_s_at_10_Pa": [7500.0, 6800.0, 6300.0], "log10_chance_per_collision": {"rev-vdW-DF2": [-1.5, -2.3, -2.9], "r²SCAN+rVV10": [0.0, 0.0, -0.4], "optB88-vdW": [-2.5, -3.1, -3.6], "RPBE": [-21.7, -19.0, -17.1], "range": [21.7, 19.0, 16.7], "range_without_RPBE": [2.5, 3.1, 3.2]}}}, "in_rev-vdW-DF2": {"apart": {"tmeda*": "N to 1 Si (×2)", "CH3N(CH2)CH2CH2N(CH3)CH3*": "C to 1 Co; N to 1 Si (×2)", "H*": "H to 1 Co and 1 Si"}, "along_the_path": {"before": {"eV_against_the_top_on_the_structures_mesh": -1.2, "parting_C21–H23_Å": 1.1, "bonded": "N to 1 Si (×2)"}, "top": {"eV_against_the_top_on_the_structures_mesh": 0.0, "parting_C21–H23_Å": 1.49, "bonded": "N to 1 Si (×2); C to 1 Co; H to 1 Co"}, "after": {"eV_against_the_top_on_the_structures_mesh": -0.4, "parting_C21–H23_Å": 2.19, "bonded": "N to 1 Si (×2); C to 1 Co and 1 Si; H to 1 Co and 1 Si"}}, "at_the_top": {"bonds_to_the_slab_Å": {"N5–Si(s)": [2.17], "N16–Si(s)": [2.02], "C21–Co(s)": [2.21], "H23–Co(s)": [1.54]}, "own_bonds_Å": {"C1–N5": 1.48, "N5–C6": 1.48, "N5–C10": 1.5, "C10–C13": 1.53, "C13–N16": 1.49, "N16–C17": 1.48, "N16–C21": 1.5}, "bader_charge_e": -0.31, "bader_charges_e": {"C1": 0.27, "N5": -1.04, "C6": 0.28, "C10": 0.27, "C13": 0.27, "N16": -1.12, "C17": 0.28, "C21": 0.09}, "work_function_eV": {"clean": 5.15, "with_it": 3.1}, "d_band_centre_of_the_bonded_atoms_when_clean_eV": -1.26, "largest_move_of_a_slab_atom_Å": 0.36, "wavenumbers_cm-1": "928i 84 106 118 134 168 186 207 212 254 255 277 295 306 330 402 421 436 462 483 536 607 762 778 812 851 939 962 1005 1026 1037 1052 1076 1111 1139 1147 1169 1178 1217 1233 1272 1303 1337 1373 1385 1393 1399 1408 1416 1416 1429 1430 1434 1440 1442 1459 1842 2892 2900 2906 2911 2915 2919 2935 2975 2980 2990 3001 3004 3034 3037 3041", "structure_Å": "C1 0.00 0.00 2.73; H2 0.30 -1.00 2.39; H3 -0.99 0.24 2.31; H4 -0.05 0.03 3.84; N5 0.98 1.00 2.25; C6 0.63 2.33 2.79; H7 0.82 2.36 3.88; H8 1.20 3.12 2.28; H9 -0.43 2.51 2.59; C10 2.35 0.53 2.65; H11 2.60 -0.30 1.97; H12 2.27 0.10 3.67; C13 3.44 1.61 2.62; H14 3.72 1.94 3.64; H15 3.09 2.47 2.04; N16 4.68 1.15 1.93; C17 5.33 0.01 2.63; H18 4.67 -0.86 2.60; H19 6.26 -0.25 2.11; H20 5.55 0.31 3.67; C21 5.65 2.28 1.74; H22 5.07 3.20 1.61; H23 6.88 1.75 1.09; H24 6.27 2.40 2.65; Si(s) 0.82 1.03 0.08; Si(s) 4.44 0.93 -0.06; Co(s) 6.41 2.14 -0.33"}}, "notes": ["No barrier was sought between the gas and its adsorbed state."], "run_times": ["a search for a fragment's poses with the learned potential PET-MAD (132 atoms): 1,168 s on 16 vCPUs (Intel Xeon).", "a search for a step's saddles with the learned potential PET-MAD (132 atoms): 1,625 s on 16 vCPUs (AMD EPYC).", "rev-vdW-DF2 search for a saddle and its ends in our DFT code, with the learned potential PET-MAD choosing the steps (132 atoms): 765 s on 16 vCPUs (AMD EPYC).", "rev-vdW-DF2 relaxation of a slab in our DFT code (108 atoms): 32 s on 16 vCPUs (AMD EPYC).", "rev-vdW-DF2 single point on a slab in our DFT code, with a search for lower electronic states, 3 runs (108 to 132 atoms): 19 to 527 s each on 16 vCPUs (AMD EPYC, Intel Xeon).", "r²SCAN+rVV10 single point on a slab in our DFT code, with a search for lower electronic states, 2 runs (108 to 132 atoms): 115 to 216 s each on 16 vCPUs (AMD EPYC).", "optB88-vdW single point on a slab in our DFT code, with a search for lower electronic states, 2 runs (108 to 132 atoms): 45 to 73 s each on 16 vCPUs (AMD EPYC).", "RPBE single point on a slab in our DFT code, with a search for lower electronic states, 2 runs (108 to 132 atoms): 34 to 103 s each on 16 vCPUs (AMD EPYC, Intel Xeon).", "searches for saddles and their ends with a learned potential, and not DFT (132 atoms): 24 s on one shared H100.", "rev-vdW-DF2 force constants of an adsorbate by finite differences in our DFT code, 4 runs (132 atoms): 513 to 1,488 s each on 16 vCPUs (AMD EPYC, Intel Xeon)."]}